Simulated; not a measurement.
{"step": "cyclo[CH(O)CHCHCHCH]* → (Cp)* + O*", "abbreviations": {"Cp": "cyclopentadienyl, C5H5"}, "face": "Ru(10-15)", "about": "Part of a network of reactions for the thermal atomic layer deposition of Ru on itself. The slab was cut from the crystal at rev-vdW-DF2's lattice (a = 2.711, c = 4.276 Å), and is 7.2 Å thick, with its lowest 50% of atoms held. It has narrow (0001) terraces, between steps of both close-packed sorts. In rev-vdW-DF2's tests of this slab with Cl, CO and an adatom, a finer k-mesh than the energies' moved an energy of adsorption by up to 0.01 eV (0.6%), a wider cell (where the site was the same) by 0.01 eV (0.6%), and more held layers by 0.13 eV (7.0%), where the percentages are of those energies' mean size.", "method": "Plane-wave PAW DFT in our DFT code. rev-vdW-DF2 made the structures and vibrations, from starts that learned potentials proposed, and r²SCAN+rVV10, optB88-vdW and RPBE are single points on those structures. optB88-vdW is close kin to rev-vdW-DF2, so their agreement shows little, and RPBE has no dispersion, so it binds large fragments too weakly. A star marks what is adsorbed. Each fragment is alone in its cell on a clean face, where a film that grows is crowded and rough. Energies are electronic, with no zero-point energy unless they say so. The slab is Ru80, with its lowest 40 atoms held, in a cell of 1.35 nm² by 22.5 Å, with a dipole correction. Its k-mesh is 2×2 shifted for structures and 3×3 for energies, which are extrapolated from a Gaussian smearing of 0.2 eV. Each energy had a search for lower electronic states. rev-vdW-DF2's also tested for a magnet, and the other methods have spin only where it found one. Wavenumbers are with the slab held still, so by the reduced mass the stretch of a bond to one of its atoms is too low, by up to about half where that atom is much the lighter. Reactants and products are each at their lowest found, and apart, from runs that aren't among those timed here. Atoms count as bonded within 1.22 times the sum of their covalent radii plus 0.1 Å, and hollows of different stacking aren't told apart.", "search": "The learned potential PET-MAD began 18 scans and 40 guesses with the bonds half made, and refined the lowest, which it also tried at 24 other places. Another learned potential climbed from 32 copies of the lowest tops. DFT tried 2 of the lowest paths, and a lower one may exist. Moves between sites and conformers are taken to be faster than the step. One calculator jumped between all these structures, which is the likely cause of any warning on its trajectory's energy.", "known_errors": ["Against 15 barriers of small molecules on Ru, Rh, Ir and NiAl, derived from measurements (three are those of functionals that match molecular beams, one of them RPBE), the mean absolute error was 0.41 eV (46% of the mean size) in rev-vdW-DF2, 0.50 (55%) in r²SCAN+rVV10, 0.35 (39%) in optB88-vdW and 0.16 (18%) in RPBE. On average rev-vdW-DF2 put the 7 from the gas 0.56 eV (77%) too low, the 5 splittings on the surface 0.29 eV (31%) too low and the 3 recombinations 0.28 eV (22%) too high. In rev-vdW-DF2, 29 differences between them of over 0.2 eV (0.87 on average) were 58% off, and 86% had the right sign. So rev-vdW-DF2 missed our pass mark (0.2 eV and 25%, with differences under 50% off and 85% right in sign). RPBE met it. Trends between faces are barely tested. No measured case had a halogen, a precursor or a large ligand, or was on Mo or a silicide.", "A random 162 steps were searched again on PET-MAD alone, about three times as hard and from another seed. In rev-vdW-DF2 its top was over 0.1 eV lower (about 14% of a typical barrier) in 24, and that much higher in 11. Only 10 of the lower ones were converged saddles that lead to the products, and those were at most 0.5 eV lower.", "As a test of the program alone, VASP made r²SCAN+rVV10 single points on the same structures for 1099 steps of smaller fragments without spin. Its barriers differed from our DFT code's by a mean 0.004 eV (0.6% of their mean size), and by at most 0.03."], "outcome": "The top is a saddle that was converged on DFT's forces, with a negative curvature along its mode. DFT relaxations from its two sides gave the structures before and after it. Those could stop at 0.05 eV/Å, so either may be a shelf and no true minimum.", "top_above_the_reactants_eV": {"rev-vdW-DF2": 0.17, "r²SCAN+rVV10": 0.15, "optB88-vdW": 0.19, "RPBE": 0.41, "range": "0.26 eV, 113% of their mean size (0.04 eV without RPBE)"}, "reaction_energy_eV": {"rev-vdW-DF2": -1.47, "r²SCAN+rVV10": -1.57, "optB88-vdW": -1.4, "RPBE": -1.39, "range": "0.18 eV, 12% of their mean size (0.17 eV without RPBE)", "signs": "agree"}, "rates": {"about": "By transition-state theory, at kT/h over the highest in free energy of the top and the two sides, with no tunnelling, diffusion or count of equivalent paths. Where two fragments meet, a constant is per site, and is to be multiplied by both coverages. The adsorbate's atoms vibrate harmonically on a rigid slab, with imaginary modes and those under 50 cm⁻¹ raised to that, which understates the entropy of what is loosely bound.", "°C": [200, 300, 400], "forward": {"rev-vdW-DF2_zero_point_change_to_the_top_eV": -0.04, "rev-vdW-DF2_prefactor_over_the_top_at_300_°C_per_s": "4.4e+12", "log10_rate_constant_per_s": {"rev-vdW-DF2": [11.2, 11.5, 11.7], "r²SCAN+rVV10": [11.4, 11.7, 11.8], "optB88-vdW": [11.0, 11.3, 11.6], "RPBE": [8.7, 9.4, 9.9], "range": [2.7, 2.3, 1.9], "range_without_RPBE": [0.4, 0.4, 0.2]}}, "backward": {"rev-vdW-DF2_zero_point_change_to_the_top_eV": 0.01, "rev-vdW-DF2_prefactor_over_the_top_at_300_°C_per_s": "1.5e+12", "log10_rate_constant_per_s": {"rev-vdW-DF2": [-5.4, -2.3, -0.2], "r²SCAN+rVV10": [-6.3, -3.0, -0.8], "optB88-vdW": [-4.9, -1.9, 0.2], "RPBE": [-7.1, -3.8, -1.4], "range": [2.2, 1.9, 1.6], "range_without_RPBE": [1.4, 1.1, 1.0]}}}, "in_rev-vdW-DF2": {"apart": {"cyclo[CH(O)CHCHCHCH]*": "O to 1 Ru; C to 1 Ru (×4)", "(Cp)*": "C to 1 Ru (×4); C to 2 Ru", "O*": "O to 2 Ru"}, "along_the_path": {"before": {"eV_against_the_top_on_the_structures_mesh": -0.13, "parting_O1–C2_Å": 1.5, "bonded": "O to 3 Ru; C to 1 Ru (×4)"}, "top": {"eV_against_the_top_on_the_structures_mesh": 0.0, "parting_O1–C2_Å": 1.8, "bonded": "O to 3 Ru; C to 1 Ru (×4)"}, "after": {"eV_against_the_top_on_the_structures_mesh": -0.8, "parting_O1–C2_Å": 2.87, "bonded": "O to 3 Ru; C to 1 Ru (×4)"}}, "at_the_top": {"bonds_to_the_slab_Å": {"O1–Ru(s)": [2.03, 2.1, 2.1], "C4–Ru(s)": [2.18], "C6–Ru(s)": [2.2], "C8–Ru(s)": [2.2], "C10–Ru(s)": [2.18]}, "own_bonds_Å": {"C2–C4": 1.48, "C4–C6": 1.44, "C6–C8": 1.47, "C2–C10": 1.48, "C8–C10": 1.44}, "bader_charge_e": -0.92, "bader_charges_e": {"O1": -0.86, "C2": 0.16, "C4": -0.13, "C6": -0.12, "C8": -0.12, "C10": -0.13}, "work_function_eV": {"clean": 4.87, "with_it": 4.41}, "d_band_centre_of_the_bonded_atoms_when_clean_eV": -1.45, "largest_move_of_a_slab_atom_Å": 0.1, "wavenumbers_cm-1": "358i 96 177 180 312 345 351 411 429 554 616 720 737 739 744 812 843 920 943 969 1022 1039 1096 1232 1243 1292 1325 1365 3036 3086 3090 3097 3107", "structure_Å": "O1 0.00 0.00 0.06; C2 0.78 0.08 1.69; H3 -0.19 -0.02 2.18; C4 1.78 -1.00 1.79; H5 1.49 -2.00 2.13; C6 3.08 -0.41 1.99; H7 3.92 -0.91 2.46; C8 2.92 1.06 1.99; H9 3.64 1.73 2.46; C10 1.52 1.36 1.79; H11 1.03 2.27 2.13; Ru(s) 0.28 1.42 -1.46; Ru(s) 0.58 -1.33 -1.46; Ru(s) -1.87 -0.20 -0.69; Ru(s) 2.86 -1.05 -0.11; Ru(s) 2.57 1.64 -0.11"}}, "run_times": ["a search for a fragment's poses with the learned potential PET-MAD (91 atoms): 843 s on 16 vCPUs (Intel Xeon).", "a search for a step's saddles with the learned potential PET-MAD (91 atoms): 804 s on 16 vCPUs (Intel Xeon).", "rev-vdW-DF2 search for a saddle and its ends in our DFT code, with the learned potential PET-MAD choosing the steps (91 atoms): 991 s on 16 vCPUs (AMD EPYC).", "rev-vdW-DF2 relaxation of a slab in our DFT code (80 atoms): 45 s on 16 vCPUs (AMD EPYC).", "rev-vdW-DF2 single point on a slab in our DFT code, with a search for lower electronic states, 3 runs (80 to 91 atoms): 29 to 420 s each on 16 vCPUs (AMD EPYC).", "r²SCAN+rVV10 single point on a slab in our DFT code, with a search for lower electronic states, 2 runs (80 to 91 atoms): 156 to 446 s each on 16 vCPUs (AMD EPYC, Intel Xeon).", "optB88-vdW single point on a slab in our DFT code, with a search for lower electronic states, 2 runs (80 to 91 atoms): 54 to 72 s each on 16 vCPUs (AMD EPYC).", "RPBE single point on a slab in our DFT code, with a search for lower electronic states, 2 runs (80 to 91 atoms): 37 to 107 s each on 16 vCPUs (AMD EPYC, Intel Xeon).", "searches for saddles and their ends with a learned potential, and not DFT (91 atoms): 14 s on one shared H100.", "rev-vdW-DF2 force constants of an adsorbate by finite differences in our DFT code, 2 runs (91 atoms): 772 to 1,236 s each on 16 vCPUs (AMD EPYC, Intel Xeon)."]}